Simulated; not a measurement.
{"formula": "LaGdOs2P2O2", "space_group": "P4mm", "property": "Bader charges", "method": {"name": "r²SCAN, with Bader's analysis of the density", "program": "our DFT code", "known_error": "In our tests on over 100 crystals, our DFT code's and VASP's mean charges of an element differed by 0.01 e in the median, and by about 0.3 e at most, in perchlorates, where our DFT code's match a calculation with all the electrons."}, "notes": ["Sites are numbered by element in the order of the structure's list, and are given only where an element's atoms differ by 0.05 e or more.", "A Bader charge is not an oxidation state: in a salt it's usually smaller, and in an alloy it also counts how the atoms share the space.", "Our own script averages the atoms' charges, and gives any maximum of the density on a bond between two like atoms of a non-metal or metalloid to those atoms.", "Electrons between the atoms, as in an electride, count as an atom's unless the density has a maximum there.", "The values leave out spin–orbit coupling.", "The remaining notes are on the crystal's structure and ground state.", "r²SCAN can choose the wrong magnetic order in a metal."], "caution": "The crystal's structure or ground state is in some doubt; see the notes after the results.", "structure": {"cell": {"a": 4.024, "c": 8.277}, "sites": [["La", "1a", 0, 0, 0], ["Gd", "1b", 0.5, 0.5, 0.2822], ["Os", "2c", 0.5, 0, 0.6351], ["P", "1a", 0, 0, 0.4931], ["P", "1b", 0.5, 0.5, 0.7802], ["O", "2c", 0.5, 0, 0.1514]], "relaxed_in": "r²SCAN", "starting_structure": "a calculated one from the Open Quantum Materials Database"}, "values": {"mean_charges_e": {"La": 2.01, "Gd": 2.05, "Os": -0.25, "P": -0.43, "O": -1.36}, "charges_of_unlike_sites_e": {"P1": -0.4, "P2": -0.46}, "mean_basin_volumes_Å3": {"La": 18.9, "Gd": 15.5, "Os": 18.5, "P": 18.3, "O": 13.0}}, "ground_state": {"method": "r²SCAN", "program": "our DFT code", "energy_above_hull_meV_per_atom": 3, "magnetic_order": "antiferromagnetic", "kind_of_order_is_decided_in_this_method": false}, "notes_on_the_results": {"notes": ["The remaining notes are on the crystal's structure and ground state.", "The magnetic order is undecided, since the lowest states are too close to rank with confidence.", "The ground state's bands, in r²SCAN, touch or overlap only slightly, and that functional can close a real gap."]}, "run_times": {"this_property": ["Our DFT code, r²SCAN single point with Bader charges (16 atoms, 360 k-points, spin-polarised): 49 s on 16 vCPUs (AMD EPYC)."]}}